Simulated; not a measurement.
{"formula": "BaCoO3", "space_group": "P6_3/mmc", "property": "surface energy and band edges", "of": {"face": "(1 0 -1 0)", "termination": "Ba, with O at 0.19 Å beneath it as cut"}, "method": {"name": "r²SCAN+U (U = 2.3 eV on Co) on a slab", "program": "dft"}, "notes": ["The cut breaks 29.7 Ba–O (2.84 to 3.00 Å) bonds per nm², for the two new faces together.", "In the slab, the orbitals that have a U started from the crystal's own filling. The free atoms were slightly shaken. The outer ions' other fillings weren't searched, and one may lie lower.", "The slab is bare and stoichiometric. A learned potential (PET-OMat) chose its cut and starting positions, from which r²SCAN+U relaxed it.", "The remaining notes are on the crystal's structure and ground state.", "In our tests on oxides, the gap in r²SCAN with a U missed measured ones by 0.5 eV on average, and was about as often too wide as too narrow.", "r²SCAN+U can choose the wrong magnetic order, or give one to a crystal that really has none."], "caution": "Some of these results are doubtful; see the notes after them.", "values": {"surface_energy_J_per_m2": null, "ionisation_energy_eV": null, "electron_affinity_eV": null}, "structure": {"cell": {"a": 5.668, "c": 4.76}, "sites": [["Ba", "2c", "1/3", "2/3", 0.25], ["Co", "2a", 0, 0, 0], ["O", "6h", 0.8523, 0.7046, 0.25]], "relaxed_in": "r²SCAN+U (U = 2.3 eV on Co)", "starting_structure": "a calculated one from the Materials Project", "slab": {"atoms": 30, "thickness_A": 14.7, "surface_cell": {"a": 4.76, "b": 5.67, "gamma": 90.0}}}, "ground_state": {"method": "r²SCAN+U", "program": "dft", "energy_above_hull_meV_per_atom": 0, "magnetic_order": "ferromagnetic", "kind_of_order_is_decided_in_this_method": false}, "notes_on_the_results": {"notes": ["The slab, or the cell that it's set against, may not have kept the crystal's state of spins and orbitals. So its figures are unreliable, and none is given as a value.", "The remaining notes are on the crystal's structure and ground state.", "The magnetic order is undecided, since the lowest states are too close to rank with confidence.", "The gap depends on the order: in r²SCAN+U and on the same k-points, another state, with opposed spins and no net moment, has a gap that is 0.05 eV wider."], "on_the_method": {"known_error": "None applies, since it gives no value."}}, "run_times": {"this_property": ["The learned potential PET-OMat, first guess at the structure, which DFT may not use (10 atoms): 12 s on 4 vCPUs (AMD EPYC).", "The learned potential PET-OMat, screening and relaxations of candidate slabs, 3 runs (at most 96 atoms): from 75 s (1 face) to 2.5 min (12 faces) on 16 vCPUs, summing to 5.4 min.", "r²SCAN+U relaxation in a fixed cell, 8 runs (spin-polarised): from 22 s (10 atoms, 96 k-points, 5 steps) to 6.8 min (40 atoms, 8 k-points, cell with vacuum, 19 steps) on 16 vCPUs (AMD EPYC), summing to 19 min.", "r²SCAN+U single point, 4 runs (10 atoms, spin-polarised): from 19 s (135 k-points) to 34 s (96 k-points) on 4 vCPUs (AMD EPYC), summing to 1.8 min.", "r²SCAN+U single point, 6 runs (spin-polarised, cell with vacuum): from 43 s (30 atoms, 20 k-points) to 2.6 min (50 atoms, 12 k-points) on 16 vCPUs (AMD EPYC), summing to 9.4 min.", "r²SCAN+U single point with band energies (50 atoms, 12 k-points, bands at 29 k-points, spin-polarised, cell with vacuum): 3.0 min on 16 vCPUs (AMD EPYC).", "r²SCAN+U single point with band energies (10 atoms, 75 k-points, bands at 1 k-point, spin-polarised): 14 s on 4 vCPUs (AMD EPYC).", "HSE06 single point with band energies (10 atoms, 75 k-points, bands at 2 k-points, spin-polarised): 58 s on 16 vCPUs (AMD EPYC).", "Together these used 10 vCPU-hours.", "These runs were for 4 cuts of its faces together."]}}